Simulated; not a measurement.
{"film": "amorphous Ga–Zn oxide (Ga:Zn = 1:5)", "defect": "one added H", "method": "Plane-wave PAW DFT in VASP 6.6.1, with the potentials In_d, Ga_d_GW, Zn, O and H, at 450 eV, in a periodic amorphous cell of about 72 metal atoms, made self-consistent at the one k-point (¼, ¼, ¼). Each run begins with a rough one in PBEsol, which in a charged cell gives a BRMIX warning, as it starts from neutral atoms. Every run is a single point at a structure that r²SCAN relaxed in our DFT code, in a cell that a learned potential had quenched. A defect's structure is a minimum from a search about one site. It needn't be the lowest there, nor its charge the stable one. The cell has one defect for about 100 O, and a uniform background cancels any charge. Its O are matched to the perfect film's by the least movement, which also names any vacant site, and a distance from the defect is from the nearest of that site and its H. r²SCAN and LAK are meta-GGAs, and HSE06 is a screened hybrid. A quadrupole coupling, as NMR sees it, is C_Q = eQV_zz/h, where V_zz is the largest principal value in size of the electric field gradient at the nucleus, with the atoms at rest and no spin. η is that tensor's asymmetry, from 0 to 1, and near 1 the sign of C_Q means little. Q is 2.85783 for ²H, −25.58 for ¹⁷O, 772 for ¹¹⁵In, 107 for ⁷¹Ga and 122 for ⁶⁷Zn, in mb (Pyykkö, Mol. Phys. 116, 1328, 2018), the last good to 8%. The cores are frozen, so their polarisation is left out. The atoms described are any H, any hydroxyl's O, the nearest metal to any H on metal and, where electrons are trapped, the nearby metal or pair of metals whose spheres gain most s electrons in r²SCAN. Beside an H, those must also match the metals that hold the electrons in our DFT code. If that leaves no O or no metal, the most changed one is added, which is that within 4 Å whose 1s level the defect moves most, up or down. In, Ga and Zn count as bonded to O within 2.65, 2.35 and 2.5 Å, and to H within 2.45, 2.2 and 2.25, and H to O within 1.3.", "film's_making": "The film is modelled by 7 cubic, periodic and stoichiometric cells of 150 atoms, with no surface and no hydrogen of their own. A learned potential cooled each from a melt, at 30 K/ps from 1,900 to 700 K, at no pressure. Most compositions were cooled more slowly, but those like this one then tend to crystallise. 1 more of this film's cells was dropped for beginning to crystallise. r²SCAN relaxed the cells to zero pressure, though a cube keeps a shear stress of about 1 GPa, and aged them: it put a vacancy (neutral, and +2) or a proton at each O, or a hydride beside each metal atom, relaxed, undid that and relaxed again, and kept any form that was over 0.04 eV lower with no O–O or metal–metal bond. A wider search can still find lower ones. A sputtered or ALD film isn't made so, and its structure may differ.", "known_errors": "Against PySCF's r²SCAN with all electrons in 11 small molecules, the gradients at In, Ga and Zn were on average 10 to 12% too small with the usual potentials, and 2 to 4% with semicore ones, which free the next s and p shells. With either they were about 4% too small at O, and 3% too large at H. In four cells of amorphous InGaZnO₄, semicore potentials raised In's by 10%, Ga's by 9% and Zn's by 4%. No value here is corrected for that. In five defects' cells with the usual potentials, a cutoff of 600 eV or four k-points moved an element's in r²SCAN by under 1% on average. No larger cell was tried, and no second code has repeated a film.", "lab_check": "Against seven measured couplings of Zn, Ga and O in crystalline oxides and hydroxides, r²SCAN's median miss was 20%, which misses our bar of 15%, LAK's 20% and HSE06's 18%. r²SCAN's were 20 to 26% too small at three Ga, 43% at the one Zn, and up to 17% too large at three O. With semicore potentials, which we tried afterwards, its median miss was 18%. We found none at In or H, or in a film.", "series": "Quadrupole couplings: added H atoms in amorphous Ga–Zn oxide (Ga:Zn = 1:5)", "cell": {"name": "cell 5, site 128", "atoms_with_no_defect": "Ga12 Zn60 O78", "side_Å": 12.34, "film's_density_g/cm³": 5.27}, "charge": "−1", "hydrogen_is": "a hydroxyl", "atoms_within_4_Å_of_the_defect_or_described_below,_by_their_numbers_in_this_cell,_xyz_in_Å": "H 150: 0.00 0.00 0.00; O 87: 0.28 0.54 0.77; O 119: 0.17 -1.00 -1.54; Zn 14: 2.08 -0.29 1.13; Zn 40: -1.25 0.48 2.15; Zn 17: 1.61 0.33 -1.94; Zn 18: 0.22 2.55 0.50; O 97: 1.40 -2.14 0.88; Ga 6: 0.54 -2.66 -0.69; Zn 53: -1.54 -0.74 -2.34; O 128: 3.00 0.28 -0.54; O 86: -2.84 0.73 1.18; O 84: -0.77 2.49 2.33; O 118: -2.98 0.45 -1.93; O 142: 1.65 2.56 -1.94; O 83: -1.39 -1.07 3.24; Zn 12: -3.27 1.69 -0.38; O 93: 2.16 2.87 1.06; Zn 62: 3.14 2.29 -0.60; Zn 36: -1.75 -2.72 2.29; Ga 1: -1.36 3.82 -0.93", "about_this_form": ["Its H is bonded as at charge +1, and metals nearby trap the two further electrons. Except in Ga-rich films with no In, such forms nearly always lie over their site's form at +1 in HSE06, even with the Fermi level at the conduction edge.", "The film doesn't go back once this defect is undone, so its changes include a lasting rearrangement."], "nuclei": [{"nucleus": "²H of atom 150", "is": "a hydroxyl's H", "neighbours_(and_how_many_O_each_metal_has)": "nearest O at 0.980 and 1.84 Å; its O has Zn at 2.01 Å (4 O), Zn at 2.03 Å (3 O), Zn at 2.06 Å (4 O)", "C_Q_MHz": {"r²SCAN": 0.245, "LAK": 0.245, "HSE06": 0.247}, "η": {"r²SCAN": 0.0, "LAK": 0.01, "HSE06": 0.0}}, {"nucleus": "¹⁷O of atom 87", "is": "a hydroxyl's O", "neighbours_(and_how_many_O_each_metal_has)": "Zn at 2.01 Å (4 O), Zn at 2.03 Å (3 O), Zn at 2.06 Å (4 O); H at 0.980 Å", "from_the_defect_Å": 0.98, "in_the_perfect_film": "Zn at 1.93 Å (3 O), Zn at 1.94 Å (4 O), Zn at 1.95 Å (4 O), Zn at 2.15 Å (4 O)", "moved_from_there_Å": 0.3, "in_the_perfect_film_in_r²SCAN": {"C_Q_MHz": -3.03, "η": 0.64}, "C_Q_MHz": {"r²SCAN": -5.06, "LAK": -5.38, "HSE06": -5.15}, "η": {"r²SCAN": 0.1, "LAK": 0.07, "HSE06": 0.11}}, {"nucleus": "⁷¹Ga of atom 1", "is": "a metal with a share of the trapped electrons", "neighbours": "O at 1.87, 1.91 and 1.96 Å; nearest metal Zn at 2.48 Å", "from_the_defect_Å": 4.16, "in_the_perfect_film": "O at 1.82, 1.83, 1.87 and 1.89 Å; nearest metal Zn at 2.63 Å", "moved_from_there_Å": 0.33, "s_electrons_gained_in_r²SCAN": 0.11, "in_the_perfect_film_in_r²SCAN": {"C_Q_MHz": -13.7, "η": 0.66}, "C_Q_MHz": {"r²SCAN": 20.7, "LAK": 21.5, "HSE06": 21.6}, "η": {"r²SCAN": 0.67, "LAK": 0.76, "HSE06": 0.72}}, {"nucleus": "⁶⁷Zn of atom 18", "is": "a metal with a share of the trapped electrons", "neighbours": "O at 2.03, 2.04 and 2.08 Å; nearest metal Ga at 2.48 Å", "from_the_defect_Å": 2.61, "in_the_perfect_film": "O at 1.92, 1.93, 1.95 and 2.00 Å; nearest metal Ga at 2.99 Å", "moved_from_there_Å": 0.34, "s_electrons_gained_in_r²SCAN": 0.05, "in_the_perfect_film_in_r²SCAN": {"C_Q_MHz": -12.2, "η": 0.41}, "C_Q_MHz": {"r²SCAN": -16.1, "LAK": -17.2, "HSE06": -17.7}, "η": {"r²SCAN": 0.65, "LAK": 0.62, "HSE06": 0.61}}], "other_atoms_within_4_Å": {"columns": "the atom (and its neighbours), its distance from the defect in Å, C_Q in MHz in the perfect film in r²SCAN, the same here in r²SCAN, LAK and HSE06, and η here in r²SCAN", "rows": ["O 119 (GaZn2) 1.84 5.04 4.92 4.68 5.05 0.38", "Zn 14 (4 O) 2.38 -20.2 -14.9 -15.1 -15.5 0.96", "Zn 40 (4 O, was 3 O) 2.53 45.7 24.9 25.2 25.6 0.53", "Zn 17 (4 O) 2.55 28.6 29.6 30.1 30.0 0.52", "O 97 (GaZn3) 2.70 3.41 3.22 3.09 3.28 0.55", "Ga 6 (4 O) 2.80 -12.4 -14.0 -14.0 -14.6 0.40", "Zn 53 (3 O) 2.90 52.0 53.8 54.8 54.3 0.09", "O 128 (Zn4) 3.06 2.58 -0.76 -0.74 -0.78 0.68", "O 86 (Zn3, was Zn4) 3.16 2.31 3.57 3.26 3.74 0.48", "O 84 (GaZn3, was GaZn2) 3.49 3.96 -1.92 -1.75 -2.07 0.42", "O 118 (Zn4) 3.58 -2.56 -2.29 -2.18 -2.34 0.41", "O 142 (GaZn3, was GaZn2) 3.61 2.85 2.97 2.76 3.16 0.91", "O 83 (GaZn2) 3.69 4.72 4.95 4.57 5.10 0.29", "Zn 12 (4 O) 3.70 17.0 15.6 16.0 15.9 0.52", "O 93 (GaZn3) 3.74 -2.40 -1.89 -1.79 -1.98 0.57", "Zn 62 (4 O) 3.93 24.7 -13.7 -13.8 -14.2 0.37", "Zn 36 (3 O, was 4 O) 3.96 26.5 48.7 49.8 49.7 0.27"]}, "run_times": ["r²SCAN ground state, with core levels and field gradients, in VASP, 2 runs (150 to 151 atoms): 308 to 395 s each on 16 vCPUs (AMD EPYC, Intel Xeon).", "LAK ground state, with core levels and field gradients, in VASP (151 atoms): 812 s on 16 vCPUs (Intel Xeon).", "HSE06 ground state, with core levels and field gradients, in VASP (151 atoms): 2,196 s on 16 vCPUs (AMD EPYC)."]}